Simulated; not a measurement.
{"formula": "ThSiS", "space_group": "I4/mmm", "property": "optical response and colour of a metal", "method": {"name": "r²SCAN", "program": "dft", "known_error": "In our tests on 21 metals, its reflectance near 633 nm missed the measured one by 4 percentage points in the median, but by 19 to 28 in copper, TiN and AuAl₂, and in an earlier test by 38 in VN."}, "notes": ["The spectrum is that of independent particles, without local fields or spin–orbit coupling. The free electrons' damping isn't calculated, but taken as 0.1 eV. The transitions between bands are smeared by 0.1 eV, and their lifetimes, which would smooth peaks and dips, are left out.", "A reflectance is a flat surface's at normal incidence, and the colour is that of its mirror reflection in daylight. They and ε are means over polarisations. The film is free-standing and has that mean ε, and the sunlight is AM1.5G. The sphere is far smaller than the wavelength, and a value for a range is a mean over photon energy. The dip is the lowest clear local minimum from 390 to 750 nm, and its place is only rough.", "The lowest plasmon is taken as the first energy at which ε₁ rises through zero with an ε₂ under 2, or under 5 if that zero is sharp. The strongest peak of energy loss can lie far higher. Over 8 eV ε₁ often grazes zero, so the plasmon can be many eV wide, and another zero could have counted. Its energy hasn't been tested against measurement.", "The remaining notes are on the crystal's structure and ground state.", "A real form can lie above another if it is made at high pressure or temperature. DFT can also misrank two forms, as r²SCAN puts rutile above anatase, and hcp Co above bcc."], "caution": "The crystal's structure or ground state is in some doubt; see the notes after the results.", "structure": {"cell": {"a": 3.91, "c": 17.223}, "sites": [["Th", "4e", 0, 0, 0.137], ["Si", "4c", 0, 0.5, 0], ["S", "4e", 0, 0, 0.3117]], "relaxed_in": "r²SCAN", "starting_structure": "a calculated one from the Materials Project"}, "values": {"unscreened_plasma_energy_of_free_electrons_eV": 3.34, "least_unscreened_plasma_energy_over_polarisations_eV": 1.01, "polarisation_of_plasmon_and_onset": "across c", "lowest_plasmon_eV": 17.44, "interband_onset_eV": null, "reflectance_percent": {"450 nm": 37, "550 nm": 38, "633 nm": 37, "650 nm": 36}, "permittivity_at_633_nm": {"ε1": 8.1, "ε2": 9.0}, "dip_in_reflectance": {"wavelength_nm": 670, "reflectance_percent": 36}, "interband_ε2": {"0.5 eV": 31, "0.75 eV": 4.8, "1 eV": 2.7, "1.25 eV": 6.3, "1.5 eV": 6.6, "2 eV": 9.0, "3 eV": 12, "5 eV": 11}, "colour_CIELAB": {"L*": 68, "a*": 0, "b*": 0, "C*": 0}, "sunlight_absorbed_by_an_opaque_piece_percent": 53, "daylight_through_a_10_nm_film_percent": 39, "width_of_hyperbolic_range_eV": 0.81, "absorption_of_a_small_sphere_in_water_um2_per_um3": {"400 to 700 nm": 13, "700 to 1350 nm": 9.4}, "mean_interband_ε2_from_800_to_2500_nm": 6.8}, "ground_state": {"method": "r²SCAN", "program": "dft", "energy_above_hull_meV_per_atom": 8, "magnetic_order": "none"}, "notes_on_the_results": {"notes": ["The free electrons' plasma energy is 3.34 eV (4.0 across c and 1.0 along c). The plasmon is given for light polarised across c, where the crystal conducts best. That polarisation's ε₁ first rises through zero at 1.48 eV, but with an ε₂ of 7.2 that is too damped to count as a plasmon. The lowest zero that is sharp, or has little loss, is the plasmon at 17.44 eV.", "Up to 8 eV, the mean ε₂ of the transitions between bands has local peaks of 15 at 3.2 eV and 12 at 5.5 eV. For light polarised across c, the ε₂ of the transitions between bands is already over 1 at 0.3 eV, the lowest energy that is looked at, so no onset is given. A clear window, in which it stays under 1 just above the plasmon, is looked for only where the plasmon lies under 5 eV.", "At 633 nm, depending on the polarisation, it reflects 34% across c and 41% along c, a contrast of 6 points by the unrounded values.", "Between 0.5 and 5 eV, a small sphere of it in water absorbs with its most prominent peak at 1.39 eV, where its cross-section for each volume is 16 μm² per μm³ and ε is −2.8 + 6.6i for the polarisation that absorbs most. By 5 eV that cross-section has risen further, to 32. The sphere's plasmon needs ε₁ near −3.5 and a small ε₂.", "From 0.36 eV to 1.17 eV the crystal is hyperbolic: ε₁ is negative for one polarisation and positive for another, and in both larger in size than ε₂. The loss matters least at 0.88 eV, where ε is −32 + 6.1i across c and 17 + 1.5i along c. Its lower end is set by the negative ε₁, and just beyond it ε is −221 + 230i across c. Its upper end is set by the negative ε₁, and just beyond it ε is −7.7 + 7.8i across c.", "The remaining notes are on the crystal's structure and ground state.", "The crystal lies 8 meV per atom above another structure of this formula, one from our own calculations in space group Imm2."]}, "run_times": {"this_property": ["r²SCAN single point with independent-particle optics (6 atoms, 512 k-points, 62 empty bands): 13 min on 4 vCPUs (AMD EPYC)."]}}